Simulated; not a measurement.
{"film": "amorphous In–Ga oxide (In:Ga = 1:1)", "defect": "one F in place of an O", "series": "F atoms in place of O in amorphous In–Ga oxide (In:Ga = 1:1), from site to site", "method": "Plane-wave PAW DFT in our DFT code, at the one k-point (¼, ¼, ¼) and at the film's own fixed lattice. r²SCAN found the structures, with the middle of a smooth cutoff at 330 eV in the searches and then at 540 eV. HSE06, DD-PBE0 and HISS are single points at those structures, at 510 eV. DD-PBE0 has 1/ε∞ = 0.275 of exact exchange, by the film's calculated ε∞, and HISS is a double range-separated hybrid. An even number of electrons was relaxed without spin, and then tested for a lower magnetic state in r²SCAN, but not in the hybrids. \"HSE06, relaxed\" is no single point, but has each structure converged again in HSE06. At each charge DFT relaxed starting structures about the site. Where a first round of those gave a form of the wanted sort, with an even number of electrons, a learned potential proposed more. The lowest form of that sort was taken, which needn't be the lowest in the cell. Where hops were searched, it then settled, step by step, into any lower minimum that it reaches with its charge kept, either over less than 0.2 eV or, if that minimum is no hop away, by a way no higher than its lowest hop. The film wasn't annealed about it. At +1 it's the ion F⁻ at the chosen O's site, or within 2.5 Å of it. At −1, r²SCAN searched for a form that traps two further electrons on metals, of which one lies within 4.2 Å of that site or of the ion. Where there is none, or the level (+1/−1) lies over the conduction edge, it's a shallow donor as far as this search shows, and any such trap is at most metastable. Its starts had the ion at or beside its site, so that form and level are for an ion that has had no time to diffuse away. Parting into a neutral vacancy and a distant ion is often lower, and is estimated apart, where both were calculated. That adds the vacancy's formation energy to that of the added ion that is its cell's lowest in r²SCAN, with no interaction or barrier. Charge 0 wasn't searched, since all three traps of one electron that we tested gave it to the band in a larger cell. A formation energy has the Fermi level at the same method's conduction edge, counts F from ½F₂ and O from ½O₂ at rest, and has Kumagai and Oba's correction for a charge's images. A level (q/q′) is the Fermi level at which those charges' lowest forms tie. Unless they say otherwise, levels are counted from the same method's conduction edge in the perfect cell, with its atoms at rest, so a positive one is in the band. The valence edge is that cell's highest filled level, and a level under it means that the holes would rather be in the band. Two charges' forms may lie at different places, and what is calculated from both then includes the energy of that move. The edges are from a 2×2×2 mesh through Γ. Electrons that spread over more than a quarter of the atoms are the band's, and give no value. Atoms' charges and spins, lengths and harmonic wavenumbers are r²SCAN's, the last with all but the defect's own atoms held. A free energy adds the ideal gases, those atoms' modes and an O₂'s spin states, less the chosen O's three modes for each O of the film that those atoms include or replace, and no other change in the film's vibrations or edges. To see whether the glass itself had relaxed, each of r²SCAN's forms was undone and relaxed, which can miss a gain. A form one hop away wasn't, and may include one. It's the end of a hop that was recorded, and others may end lower. In, Ga and Zn count as bonded to O, F or N within 2.65, 2.35 and 2.5 Å, and to Cl within 0.35 more. Two anions are bonded within 2.1 Å, or 2.3 with Cl. A metal's count of O leaves out an added O₂. Its bond to O is broken or made if it passes that length by 0.15 Å on both sides. Coordinates are in Å from the middle of the defect's anions, or from the O that has most of a lone hole, as are a form's distances to the chosen site and to other forms. The film's change leaves out any atom that is added or taken out, with its bonds.", "film's_making": "The film is modelled by 8 cubic, periodic and stoichiometric cells of 180 atoms, with no surface and no hydrogen of their own. A learned potential cooled each from a melt, at 10 K/ps from 1,900 to 700 K, at no pressure. r²SCAN relaxed the cells to zero pressure, though a cube keeps a shear stress of about 1 GPa, and aged them: it put a vacancy (neutral, and +2) or a proton at each O, or a hydride beside each metal atom, relaxed, undid that and relaxed again, and kept any form that was over 0.04 eV lower with no O–O or metal–metal bond. A wider search can still find lower ones. A sputtered or ALD film isn't made so, and its structure may differ.", "known_errors": "At 30 sites of ten such defects in three compositions, r²SCAN's search was repeated with up to twice the starts and other random shakes. Of their 55 forms, 51 kept their energy within 0.05 eV. The other four differed by 0.3 to 0.5 eV (20 to 35% of r²SCAN's mean gap), two each way, so a search can miss a lower form. The two that fell were among the five traps beside F or Cl, so the level (+1/−1) may well be too high, there by 0.15 eV. In cells four times as large, relaxed again in r²SCAN at the lower cutoff and with no new search, 55 formation energies moved by 0.13 eV, and 39 levels by 0.12 (root mean squares; both about 9% of that gap). Those of charged added O, of two holes and of two trapped electrons moved by up to 0.5. At the same structures, 16 r²SCAN levels differed in VASP by 0.04 eV, and 47 formation energies by 0.08 (root mean squares; 3 and 6% of that gap). From each method's conduction edge, 27 two-electron levels of added O, and of N, F or Cl in an O's place, lay on average 0.60 eV higher in r²SCAN than in the RPA with G₀W₀'s edge, and 0.42 higher in HSE06 (20 and 14% of G₀W₀'s gap). DD-PBE0's and HISS's differed from the RPA's by 2 and 4% of it (root mean squares).", "lab_check": "No energy or level of this defect in an amorphous film was compared with a measurement, so those and their trends with composition are unchecked. In crystals, the enthalpies of making ZnF₂ and GaF₃ from their metals' oxides and F₂, with O₂ given off, were compared with measured ones, at 298 K and with r²SCAN's harmonic modes. HSE06's were 2.5% off (0.05 eV for each F; a root mean square), within our bar of 0.2 eV, r²SCAN's and DD-PBE0's 3%, and HISS's 6%. In crystalline In₂O₃ and ZnO, r²SCAN's search found no form that traps further electrons. That agrees with measured films of In₂O₃ and (Mg,Zn)O, in which F is a shallow donor, though most of their F gives no carrier. HSE06's gap of amorphous InGaZnO₄ is 21% under measured ones, and DD-PBE0's and HISS's are 8 to 9% over.", "cell": {"atoms": "In36 Ga36 O108", "side_Å": 13.21, "film's_density_g/cm³": 6.02}, "site": "cell 5, site 122 (In2Ga2), an O that was chosen at random, apart from its cell's others", "that_O_in_the_perfect_film": {"its_metals_(and_how_many_O_each_has)": "Ga at 1.98 Å (5 O), Ga at 2.04 Å (5 O), In at 2.16 Å (5 O), In at 2.54 Å (5 O)", "Bader_charge_e": -1.31, "electron's_potential_energy_over_the_mean_at_O_eV": -0.16, "atoms_within_3.5_Å_of_it_xyz": "O 0.00 0.00 0.00; Ga 0.22 -1.17 -1.58; Ga -1.18 1.40 -0.90; In 1.94 0.47 0.80; In -1.78 0.11 1.81; O -1.07 -0.03 -2.31; O 0.76 -2.75 -0.50; O -0.48 2.89 0.08; O -2.58 1.34 0.38; O 1.85 -0.63 -2.32; O 2.39 1.79 -0.79; O -0.56 1.54 2.64; O -1.45 -1.84 2.23; O 1.83 -0.24 2.87; O 3.19 -1.26 0.39; In -0.83 -3.24 0.86"}, "cell's_gap_eV": {"r²SCAN": 1.53, "HSE06": 2.55, "DD-PBE0": 3.49, "HISS": 3.51, "HSE06, relaxed": 2.64}, "calculated_static_permittivity_in_the_correction": 12.9, "charges": [{"charge": "+1", "starting_structures": "26", "it_is": "a fluoride ion", "its_anions": [{"atom": "F", "its_metals_(and_how_many_O_each_has)": "Ga at 2.07 Å (4 O), In at 2.19 Å (4 O)", "Bader_charge_e": -0.8}], "from_the_chosen_site_Å": 0.24, "film's_change": {"furthest_move": "In by 0.30 Å"}, "atoms_within_3.5_Å_xyz": "F 0.00 0.00 0.00; Ga 0.05 -1.12 -1.74; In 1.96 0.58 0.77; Ga -1.58 1.64 -1.09; O -1.26 0.11 -2.24; O 0.56 -2.60 -0.58; O 1.65 -0.47 -2.37; In -2.26 0.32 1.85; O 2.14 1.92 -0.82; O -0.75 2.97 -0.07; O -0.81 1.63 2.51; O -1.71 -1.62 2.14; O -2.84 1.47 0.26; O 1.67 -0.09 2.79; O 3.06 -1.17 0.31; In -1.05 -3.06 0.83", "its_own_atoms'_wavenumbers_cm⁻¹": [334, 253, 204], "formation_energy_eV": {"r²SCAN": -0.94, "HSE06": -0.76, "DD-PBE0": -0.38, "HISS": -0.42, "HSE06, relaxed": -0.72}, "of_which_the_images'_correction_in_r²SCAN_eV": 0.11, "to_add_for_a_free_energy_eV": {"against": "1 bar of F₂ and 0.2 bar of O₂", "100 °C": -0.06, "250 °C": -0.09, "400 °C": -0.12}}, {"charge": "−1", "starting_structures": "45, of which 32 shared their charge with a band, or had no bond to hold it", "it_is": "a fluoride ion, with two electrons trapped near it", "its_anions": [{"atom": "F", "its_metals_(and_how_many_O_each_has)": "In at 2.17 Å (4 O), In at 2.44 Å (4 O)", "Bader_charge_e": -0.82}], "trapped_electrons": {"of_the_highest_filled_level": "Ga with 4 O has 19% (and gains 0.53 e), Ga with 4 O has 17% (and gains 0.50 e)", "closest_of_those_metals": "Ga–Ga at 2.47 Å, against 3.90 in the perfect film"}, "from_the_chosen_site_Å": 0.49, "film's_change": {"furthest_move": "Ga by 1.36 Å", "move_over_0.5_Å": "1 Ga and 1 In", "bonds_broken": "1 In–O and 1 Ga–O", "bonds_made": "1 Ga–O"}, "atoms_within_3.5_Å_xyz": "F 0.00 0.00 0.00; In 2.03 0.68 0.35; In -1.93 0.42 1.43; Ga -0.05 -1.17 -2.18; Ga -1.33 1.83 -1.52; O 0.54 -2.55 -0.95; O 1.43 -0.19 -2.51; O -1.69 -1.56 1.77; O -1.49 -0.14 -2.59; O 1.75 0.02 2.43; O -0.72 1.85 2.26; O -2.65 1.46 -0.18; In -1.02 -2.98 0.47; Ga 0.94 1.77 -2.48; O 3.11 -1.10 -0.02; O 2.33 1.99 -1.24; O 0.93 -2.80 1.61; O -0.87 3.31 -0.27", "its_own_atoms'_wavenumbers_cm⁻¹": [305, 205, 188], "trapped_electrons'_Kohn–Sham_level_from_the_conduction_edge_eV": {"r²SCAN": 0.1, "HSE06": -0.36, "DD-PBE0": -1.17, "HISS": -0.84, "HSE06, relaxed": -0.77}, "formation_energy_eV": {"r²SCAN": 0.97, "HSE06": 0.85, "DD-PBE0": 0.49, "HISS": 0.65, "HSE06, relaxed": 0.75}, "of_which_the_images'_correction_in_r²SCAN_eV": 0.09, "to_add_for_a_free_energy_eV": {"against": "1 bar of F₂ and 0.2 bar of O₂", "100 °C": -0.08}}], "between_the_charges'_forms_in_r²SCAN_Å": {"+1 and −1": 0.4}, "levels_from_the_conduction_edge_eV": {"(+1/−1)": {"r²SCAN": 0.95, "HSE06": 0.81, "DD-PBE0": 0.43, "HISS": 0.53, "HSE06, relaxed": 0.73}}, "stablest_of_these_charges_at_the_conduction_edge,_before_any_hop": {"r²SCAN": "+1", "HSE06": "+1", "DD-PBE0": "+1", "HISS": "+1", "HSE06, relaxed": "+1"}, "those_methods_agree_on_it": true, "formation_energy_of_this_site's_bare_vacancy,_before_any_settling_elsewhere,_by_charge_eV": {"+2": {"r²SCAN": 4.12, "HSE06": 4.31, "DD-PBE0": 5.15, "HISS": 5.41, "HSE06, relaxed": 4.38}, "0": {"r²SCAN": 4.23, "HSE06": 4.12, "DD-PBE0": 4.23, "HISS": 4.83, "HSE06, relaxed": 4.08}}, "energy_of_filling_it_from_½F₂,_with_electrons_at_the_conduction_edge_eV": {"from charge 0 to +1": {"r²SCAN": -5.16, "HSE06": -4.89, "DD-PBE0": -4.61, "HISS": -5.25, "HSE06, relaxed": -4.8}, "from charge +2 to +1": {"r²SCAN": -5.06, "HSE06": -5.07, "DD-PBE0": -5.53, "HISS": -5.83, "HSE06, relaxed": -5.1}}, "if_it_parts_into_that_vacancy_and_a_distant_ion": {"added_ions_compared_in_this_cell": 2, "formation_energy_of_the_lowest_at_−1_eV": {"r²SCAN": -3.14, "HSE06": -3.13, "DD-PBE0": -3.58, "HISS": -3.83, "HSE06, relaxed": -3.16}, "its_sum_with_the_neutral_vacancy's_eV": {"r²SCAN": 1.09, "HSE06": 0.99, "DD-PBE0": 0.65, "HISS": 1.0, "HSE06, relaxed": 0.92}, "that_sum_over_the_searched_form_at_−1_eV": {"r²SCAN": 0.12, "HSE06": 0.14, "DD-PBE0": 0.17, "HISS": 0.35, "HSE06, relaxed": 0.17}, "level_(+1/−1)_with_that_sum,_from_the_conduction_edge_eV": {"r²SCAN": 1.01, "HSE06": 0.88, "DD-PBE0": 0.52, "HISS": 0.71, "HSE06, relaxed": 0.82}}, "notes": ["At charge −1, in r²SCAN, the highest filled level lies over the conduction edge or within 0.3 eV of it, so in a larger cell the band may take its electrons.", "In r²SCAN, HSE06, DD-PBE0, HISS and relaxed HSE06 it's a shallow donor here, unless the ion can leave its site behind, and this form at −1 is at most metastable."], "note_on_the_runs": "A run of rough relaxations has up to four, with the time of all and the steps of the longest.", "run_times": ["rough r²SCAN relaxations of a search, in our DFT code, 23 runs (180 atoms): 152 to 2,556 s each on 4 vCPUs (AMD EPYC, Intel Xeon).", "relaxations with a learned potential, and not DFT (180 atoms): 7 s on one shared H100.", "r²SCAN relaxation and single point, in our DFT code, 3 runs (180 atoms): 180 to 322 s each on 8 vCPUs (AMD EPYC).", "single points in HSE06, DD-PBE0, HISS, with the search for lower states, in our DFT code, 2 runs (180 atoms): 52 to 72 s each on one H100.", "HSE06 relaxation and single point, in our DFT code, 2 runs (180 atoms): 23 to 28 s each on one H100.", "r²SCAN force constants by finite differences, in our DFT code, 3 runs (180 atoms): 225 to 284 s each on 8 vCPUs (AMD EPYC).", "the molecule F₂ in each method, with its modes, in our DFT code (2 atoms): 213 s on 8 vCPUs (Intel Xeon).", "the molecule O₂ in each method, in our DFT code (2 atoms): 256 s on 8 vCPUs (AMD EPYC).", "rough r²SCAN relaxations of a search, in our DFT code (180 atoms): 52 s on 8 vCPUs (AMD EPYC).", "single points in HSE06, DD-PBE0, HISS, with the search for lower states, in our DFT code (180 atoms): 41 s on one H200.", "HSE06 relaxation and single point, in our DFT code (180 atoms): 33 s on one H200.", "single points in r²SCAN, HSE06, DD-PBE0, HISS, with the search for lower states, in our DFT code (180 atoms): 144 s on one H200.", "single points in HSE06, with the search for lower states, in our DFT code (180 atoms): 40 s on one H200."]}